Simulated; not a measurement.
{"title": "Cl₂ breaking its Cl–Cl bond, on bare Si(111), with adatoms and rest atoms (2×2)", "sort": "an etchant's dissociation", "process": "chemical etching, by neutral molecules or atoms in a vacuum, with no ions, light or solvent", "equation": "the surface + Cl₂(g) → 2 Cl (each on 1 Si)", "notation": "A star marks an atom that is bound to the rest of the solid, a dot a dangling bond, and (g) one molecule or atom in the gas.", "surface": "bare Si(111), with adatoms and rest atoms (2×2).", "molecules": ["Cl₂, chlorine"], "series": [{"series": "A molecule breaks one of its bonds on a bare surface (the surface: bare Si(111), with adatoms and rest atoms (2×2))", "what_changes": "the etchant", "here": "Cl₂"}, {"series": "A molecule breaks one of its bonds on a bare surface (the etchant: Cl₂)", "what_changes": "the surface and its site", "here": "bare Si(111), with adatoms and rest atoms (2×2)"}], "method": {"slab": "The slab was cut from the bulk crystal, with 3 bilayers, adatoms on T4 sites and an H-capped back. The lowest bilayer and its H are held. For this record DFT relaxed all but the 36 held atoms of the slab's 87 (Si₇₅H₁₂), in a periodic cell of 13.31 by 13.31 Å at 120° (1.54 nm²) that is 27.5 Å high.", "dft": "Plane-wave PAW DFT, with a cutoff of 510 eV (around which the plane waves fade out), a 2×2 mesh of k-points shifted from Γ by 0.5 and 0.5 of a step, Gaussian smearing of 0.01 eV and a dipole correction. Each gas is one molecule in a box, at the same cutoff. Structures were converged on r²SCAN+rVV10's own forces, to 0.03 eV/Å unless a doubt says otherwise, by our optimiser, in which a learned potential only chooses the next point. Each energy is then a single point with a search for lower electronic states, magnetic ones included. The values in HSE06-D3(BJ), rev-vdW-DF2 and RPBE are such single points on r²SCAN+rVV10's structures, and not those methods' own minima or saddles. RPBE has no dispersion term, so can put a state that dispersion binds, as it does a large adsorbed molecule, far too high.", "search": "Paths were searched with the potential PET-MAD (PET-MAD-S 1.6, learned from r²SCAN without spin), with D3(BJ) added. From 4 choices of reacting atoms it relaxed 80 poses with the bonds half made, tried to climb from 16 of them to saddles, and drove the bonds from 10 other starts, and found 10 paths, repeats included. The choices were of these sorts: with only Cl drawn to Si; with Cl drawn to Si and Cl to Si. One of the lowest paths was then tried in DFT. A lower path, or another reaction altogether, may exist. Any barrier between the gas and the path's start wasn't searched for in DFT. Beside those counts, a second search from 40 new starts, with another learned potential, offered DFT no further path. The lowest product was sought from poses of the whole gas, and then by 382 relaxations in another learned potential, with the fragments set down at random sites or as in like cases' products. DFT relaxed 2 of the forms that those searches gave, and 1 more, built by rule from this or like cases' products. The times that are listed leave out those searches' runs on the potentials.", "zero_point_terms": "They are harmonic, from the vibrations of 11 atoms at and around the reacting bonds, with all the others held."}, "known_errors": ["This sort of step hasn't been checked against measurements. Where 17 saddles from the same search were set against experiments, mostly for small molecules on silicon and metals, r²SCAN+rVV10's energy from the gas was off by 0.38 eV on average (70% of their mean size), and too low in 16.", "In a random 44 steps with a whole barrier, a harder search from another seed moved that by a mean 0.04 eV (3%), and lowered no highest saddle by over 0.05 eV, but in two it found only a barrier 0.3 or 0.5 eV (5 or 48%) higher. Of eight with a partial or stray path, it lowered one by 1.05 eV (75% of those barriers' mean). Of 11 with no barrier, it gave a saddle in one. ", "Energies are electronic ones, extrapolated to no smearing, with no zero-point, thermal or entropy terms and no spin–orbit coupling. They hold for this slab and coverage, and the slab's size wasn't varied for this case."], "doubts": ["Some of these results are doubtful; see the notes after them."], "reacting_bonds": {"mechanism_searched": "One Cl–Cl bond parts. The halves were drawn towards open atoms of the surface, but are free to end anywhere, or to part further.", "site_and_mechanism": "with Cl drawn to Si and Cl to Si", "bonds_to_break": ["Cl88–Cl89"], "pairs_that_the_search_drew_together": ["Si62–Cl88", "Si73–Cl89"]}, "outcome": "No barrier was found along this path. DFT followed it downhill to the reacted state. It starts 0.34 eV below the reactants apart, with the gas's nearest atom 3.6 Å from one of the surface's. The lowest product found is another form of 2 Cl (each on 1 Si), which leaves two unpaired electrons on the surface.", "values": [{"quantity": "barrier from the path's start to its end", "definition": "No saddle was found, in r²SCAN+rVV10. The other methods didn't test that.", "eV": {"r²SCAN+rVV10": 0.0}}, {"quantity": "reaction energy", "definition": "The energy of the path's end less that of the reactants apart. It's negative where the step releases energy. The product is the minimum in which this path ends, and may not be the lowest.", "eV": {"r²SCAN+rVV10": -5.47, "HSE06-D3(BJ)": -5.52, "rev-vdW-DF2": -5.02, "RPBE": -4.67}, "agreement": "The slab's 3 methods with dispersion agree on the sign, and span 0.50 eV, or 9% of r²SCAN+rVV10's value. RPBE, without dispersion, has the same sign as r²SCAN+rVV10.", "zero_point_term_to_add_eV": {"r²SCAN+rVV10": 0.07}}, {"quantity": "reaction energy to the lowest product found", "definition": "The energy of the same bond's splitting, to the lowest product found, which DFT relaxed from a start that was built by rule from this or a like case's product. No path to that product was calculated. This case's series take this value. In it Cl88 is bonded to Si67; Cl89 is bonded to Si62. r²SCAN+rVV10 chose that product, and in RPBE the record's other one is lower.", "eV": {"r²SCAN+rVV10": -5.54, "HSE06-D3(BJ)": -5.6, "rev-vdW-DF2": -5.01, "RPBE": -4.55}, "agreement": "The slab's 3 methods with dispersion agree on the sign, and span 0.59 eV, or 11% of r²SCAN+rVV10's value. RPBE, without dispersion, has the same sign as r²SCAN+rVV10."}], "states": {"about": "All of these are r²SCAN+rVV10's, unless a key names another method. An atom's number is its place in the cell, and a bonded neighbour is any atom within about 1.3 times the sum of the covalent radii, which at a saddle can be a mere contact. Energies count from the surface before the step, with any arriving gas far away. Bader's charges are left out where their basins were doubtful, and on a slab with covalent bonds between like atoms, where their signs can mislead. Löwdin's are on another scale, and are too positive by the electrons that their orbitals miss, as their mean shows. A slab's gap and edges are those of the whole thin slab at its k-points, surface states and underside included, so they aren't the material's own. Those points omit Γ, so they can overstate even the slab's gap, and serve only to compare states. Where a molecule has no bound empty level, its LUMO is a state of its box. The dipole is the whole cell's, and is positive where its positive end is on top.", "in_order": [{"state": "the surface before the step", "is": "a minimum", "bonded_neighbours_Å": {"Si62": "Si59 2.35, Si51 2.35, Si50 2.35", "Si73": "Si49 2.40, Si64 2.47, Si61 2.47, Si65 2.47"}, "loewdin_charges_e": {"Si62": -0.18, "Si73": 0.15, "mean of all atoms": 0.04}, "gap_eV": {"r²SCAN+rVV10": 0.81, "HSE06-D3(BJ)": 1.13}, "band_edges_from_the_vacuum_eV": {"r²SCAN+rVV10": {"highest_filled": -5.11, "lowest_empty": -4.31}, "HSE06-D3(BJ)": {"highest_filled": -5.25, "lowest_empty": -4.11}}, "dipole_e_Å": -0.2}, {"state": "the arriving gas", "is": "a molecule of Cl₂", "lengths_Å": {"Cl88–Cl89": 1.99}, "bonded_neighbours_Å": {"Cl88": "Cl89 1.99", "Cl89": "Cl88 1.99"}, "loewdin_charges_e": {"Cl88": 0.05, "Cl89": 0.05, "mean of all atoms": 0.05}, "homo_lumo_gap_eV": {"r²SCAN+rVV10": 3.47, "HSE06-D3(BJ)": 4.75}}, {"state": "the path's start", "is": "no minimum, but the point from which DFT's free relaxation began, as the potential's search placed it", "energy_eV": -0.34, "lengths_Å": {"Cl88–Cl89": 2.07, "Si62–Cl88": 3.64, "Si73–Cl89": 4.44}}, {"state": "the path's end", "is": "a minimum", "energy_eV": -5.47, "lengths_Å": {"Cl88–Cl89": 4.6, "Si62–Cl88": 2.09, "Si73–Cl89": 2.07}, "bonded_neighbours_Å": {"Si62": "Cl88 2.09, Si51 2.34, Si50 2.34, Si59 2.34", "Si73": "Cl89 2.07, Si61 2.46, Si65 2.46, Si64 2.47, Si49 2.64", "Cl88": "Si62 2.09", "Cl89": "Si73 2.07"}, "loewdin_charges_e": {"Si62": 0.39, "Si73": 0.42, "Cl88": -0.24, "Cl89": -0.21, "mean of all atoms": 0.04}, "gap_eV": {"r²SCAN+rVV10": 0.71, "HSE06-D3(BJ)": 1.03}, "dipole_e_Å": -0.38}]}, "structures": {"about": "Positions in Å of the reacting groups and the atoms that hold them, with the vacuum along +z. The minima and saddles are r²SCAN+rVV10's. The slab is periodic in its plane, so two bonded atoms may be printed a cell apart.", "the path's start": "Si49 4.45 -3.86 13.34; Si50 4.32 -0.02 13.94; Si51 1.19 1.77 13.96; Si59 1.18 -1.84 13.93; Si61 2.34 -3.87 14.46; Si62 2.24 -0.06 15.05; Si64 5.50 -5.69 14.46; Si65 5.51 -2.04 14.47; Si73 4.44 -3.86 15.75; Cl88 2.85 -1.75 18.22; Cl89 3.24 -2.87 19.91", "the path's end": "Si49 4.44 -3.84 13.31; Si50 4.45 -0.03 13.89; Si51 1.11 1.93 13.87; Si59 1.13 -1.94 13.89; Si61 2.43 -3.87 14.54; Si62 2.22 0.00 14.59; Si64 5.45 -5.59 14.53; Si65 5.47 -2.11 14.54; Si73 4.44 -3.84 15.95; Cl88 2.22 0.01 16.67; Cl89 4.42 -3.80 18.01"}, "notes_on_the_results": {"doubts": ["The (2×2) pattern is a model of the real face's larger 7×7 reconstruction.", "The program warned of the lowest product in HSE06-D3(BJ) (dispersion reference change)."]}, "run_times": ["search for the step's paths with the learned potential PET-MAD and D3(BJ) (89 atoms): 679 s on 16 vCPUs (AMD EPYC).", "starts for a second search with the learned potential PET-MAD and D3(BJ) (89 atoms): 235 s on 8 vCPUs (AMD EPYC).", "searches for saddles and their ends with a learned potential, and not DFT (89 atoms): 96 s on one shared H100.", "r²SCAN+rVV10 relaxation, with the learned potential PET-MAD choosing the steps, 5 runs (87 to 89 atoms): 41 to 506 s each on 16 vCPUs (AMD EPYC, AMD EPYC 9755).", "r²SCAN+rVV10 single point, with a search for lower electronic states, 7 runs (87 to 89 atoms): 107 to 713 s each on 16 vCPUs (AMD EPYC, AMD EPYC 9755, Intel Xeon).", "r²SCAN+rVV10 relaxation of a molecule in the DFT code, with the learned potential PET-MAD choosing the steps (2 atoms): 10 s on 8 vCPUs (AMD EPYC).", "r²SCAN+rVV10 single point of a molecule in the DFT code, with a search for lower electronic states (2 atoms): 13 s on 8 vCPUs (AMD EPYC).", "r²SCAN+rVV10 search for saddles and their ends in the DFT code, with the learned potential PET-MAD choosing the steps (89 atoms): 161 s on 16 vCPUs (AMD EPYC).", "rev-vdW-DF2 single point, with a search for lower electronic states, 3 runs (87 to 89 atoms): 90 to 343 s each on 16 vCPUs (AMD EPYC, AMD EPYC 9755, Intel Xeon).", "RPBE single point, with a search for lower electronic states, 3 runs (87 to 89 atoms): 130 to 203 s each on 16 vCPUs (AMD EPYC 9755, Intel Xeon).", "HSE06-D3(BJ) single point, with a search for lower electronic states (89 atoms): 16 s on one H100.", "rev-vdW-DF2 single point of a molecule in the DFT code, with a search for lower electronic states (2 atoms): 9 s on 8 vCPUs (AMD EPYC).", "RPBE single point of a molecule in the DFT code, with a search for lower electronic states (2 atoms): 5 s on 8 vCPUs (AMD EPYC).", "HSE06-D3(BJ) single point of a molecule in the DFT code, with a search for lower electronic states (2 atoms): 9 s on 8 vCPUs (AMD EPYC).", "HSE06-D3(BJ) single point, with a search for lower electronic states, 2 runs (87 to 89 atoms): 324 to 375 s each on 16 vCPUs (AMD EPYC).", "r²SCAN+rVV10 force constants by finite differences in the DFT code, 2 runs (87 to 89 atoms): 757 to 782 s each on 16 vCPUs (AMD EPYC, Intel Xeon).", "r²SCAN+rVV10 force constants by finite differences in the DFT code (2 atoms): 23 s on 8 vCPUs (AMD EPYC)."]}